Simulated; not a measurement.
{"formula": "W2MoTe2Se4", "space_group": "P-6m2", "property": "electronic permittivity and Born charges", "method": {"name": "HSE06 perturbation theory, with the ions held, on the structure from r²SCAN+rVV10", "program": "dft", "known_error": "In our tests of HSE06 on 19 crystals without moments, the electronic permittivity was typically 2% from the measured one, and at worst 35% too low."}, "notes": ["The indices and the reflectance, at normal incidence, hold well below the gap and above the vibrations, and the polarisability is by Clausius and Mossotti's relation. A single permittivity is a mean over directions, and the single index and the reflectance follow from the mean electronic permittivity. The principal indices are listed lowest first, and the birefringence is their spread.", "Tensors have x along a and y in the plane of a and b, and a Born tensor is that of the atom at its site's listed position, with a row for each direction of the field. An element's sites are numbered in the structure's order.", "The structure's stability wasn't tested in HSE06.", "The values leave out spin–orbit coupling.", "The remaining notes are on the crystal's structure and ground state.", "Without spin–orbit coupling, a narrow gap in r²SCAN+rVV10 of a compound of Sb, Te, Hg or Tl can be too wide as well as too narrow."], "caution": "Some of these results are doubtful; see the notes after them.", "values": {"electronic_permittivity": 12.2, "refractive_index": 3.49, "principal_refractive_indices": [2.407, 3.926, 3.926], "birefringence": 1.519, "reflectance_below_the_gap": 0.308, "electronic_polarisability_Å3_per_formula_unit": 38.8, "electronic_permittivity_tensor": [[15.4, 0, 0], [0, 15.4, 0], [0, 0, 5.8]], "born_charges_e": [{"site": "W", "mean": -0.97, "tensor": [[-1.16, 0, 0], [0, -1.16, 0], [0, 0, -0.6]]}, {"site": "Mo", "mean": -2.46, "tensor": [[-3.33, 0, 0], [0, -3.33, 0], [0, 0, -0.73]]}, {"site": "Te", "mean": 1.23, "tensor": [[1.66, 0, 0], [0, 1.66, 0], [0, 0, 0.36]]}, {"site": "Se1", "mean": 0.5, "tensor": [[0.58, 0, 0], [0, 0.58, 0], [0, 0, 0.32]]}, {"site": "Se2", "mean": 0.48, "tensor": [[0.58, 0, 0], [0, 0.58, 0], [0, 0, 0.29]]}]}, "structure": {"cell": {"a": 3.372, "c": 20.915}, "sites": [["W", "2g", 0, 0, 0.3295], ["Mo", "1c", "1/3", "2/3", 0], ["Te", "2g", 0, 0, 0.089], ["Se", "2h", "1/3", "2/3", 0.251], ["Se", "2h", "1/3", "2/3", 0.4079]], "relaxed_in": "r²SCAN+rVV10", "starting_structure": "a calculated one from the Alexandria database"}, "ground_state": {"method": "r²SCAN+rVV10", "program": "dft", "energy_above_hull_meV_per_atom": 40, "magnetic_order": "none"}, "notes_on_the_results": {"notes": ["Those differ slightly, which adds to the error of any difference between the runs, and can by itself fail a check.", "The field's k-mesh was a little too coarse. So HSE06's response is corrected by two thirds of the change that r²SCAN shows from that mesh to a converged one, since HSE06's electronic permittivity changed by about that share in our tests. Uncorrected, the mean electronic permittivity is 12.02.", "Where the gap without exact exchange is narrow or closed, as it is here, HSE06's electronic permittivity can be far off.", "The remaining notes are on the crystal's structure and ground state.", "In a separate calculation of its elastic constants at 0 K, a strain lowered the structure's energy, so it came out mechanically unstable. These values are for it undistorted."]}, "run_times": {"this_property": ["HSE06 single point (9 atoms, 98 k-points): 35 s on 16 vCPUs (Intel Xeon).", "HSE06 DFPT permittivity and Born charges with their ground state (9 atoms, 98 k-points): 7.9 min on 32 vCPUs (Intel Xeon).", "r²SCAN DFPT permittivity and Born charges with their ground state (9 atoms, 98 k-points): 66 s on 16 vCPUs (AMD EPYC).", "r²SCAN DFPT permittivity and Born charges with their ground state (9 atoms, 162 k-points, further k-points of its own for the field's response): 19 s on 16 vCPUs (AMD EPYC).", "Together these used 4.7 vCPU-hours."]}}